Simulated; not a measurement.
{"formula": "LaMg2Sn", "space_group": "P4/mmm", "property": "orbital make-up of the electronic states", "method": {"name": "r²SCAN, with Löwdin's projections of the states", "program": "our DFT code", "known_error": "In our tests on 61 crystals, our DFT code and VASP agreed within 0.05 eV on a centre and 1 point on a share nine times in ten, but another choice of orbitals often changes a share by 10 to 60% of itself, and typically moves a centre by 0.1 eV, or by 0.3 for an early metal's d and 0.7 for a metal's p."}, "notes": ["Our DFT code projects the states on free atoms' orbitals, made orthogonal by Löwdin's method, and our own script averages over energy, so counts and shares are approximate.", "A shell's centre is the mean energy of the middle 80% of its filled states, over all its element's atoms, and its marks are the means around their 10% and 90% points. Its count includes its share of the bonds, so a formally empty shell has one too.", "Energies are from the Fermi level, and states are counted down to −12 eV, or −17 for La 5d, Sn 5s and Sn 5p. A shell may have gaps between its marks, so its centre is a mean and needn't be a level. Weight in a distant band can pull a mark far out, and the centre too.", "Densities of states are of both spins, and are converged to about 5%, except beside narrow peaks and in dips. Those at the Fermi level are averaged over about 0.1 eV, so beside a steep edge they take in its tail.", "The rest of the states lies in shells that aren't named, such as most elements' outer s, or in no orbital, as between the atoms. Most metals' empty p shells aren't projected on, so their neighbours' counts and shares take in part of that weight.", "The d shell of La is wide enough to take in part of the neighbours' states, so its weight in the filled states and at the Fermi level can be too high.", "The f shell of La is empty in the free atom, so its count is mixed in from other states, and its weight in the filled states and at the Fermi level depends much on the projection.", "These states are calculated without spin–orbit coupling, which would split Sn 5p."], "structure": {"cell": {"a": 4.673, "c": 4.92}, "sites": [["La", "1a", 0, 0, 0], ["Mg", "2e", 0, 0.5, 0.5], ["Sn", "1c", 0.5, 0.5, 0]], "relaxed_in": "r²SCAN", "starting_structure": "a calculated one from the Alexandria database"}, "values": {"filled_shells": {"La 5d": {"electrons_per_atom": 2.9, "centre_eV": -1.7, "lower_mark_eV": -4.8, "upper_mark_eV": -0.4}, "La 4f": {"electrons_per_atom": 0.1, "centre_eV": -1.13, "lower_mark_eV": -3.5, "upper_mark_eV": -0.2}, "Sn 5s": {"electrons_per_atom": 1.5, "centre_eV": -7.27, "lower_mark_eV": -7.9, "upper_mark_eV": -4.9}, "Sn 5p": {"electrons_per_atom": 3.3, "centre_eV": -2.09, "lower_mark_eV": -4.0, "upper_mark_eV": -0.9}}, "states_at_the_fermi_level_per_eV_per_atom": 0.41, "mean_states_per_eV_per_atom_in_ranges_from_the_fermi_level": {"−1.5 to 0 eV": 0.61, "−0.3 to 0 eV": 0.4, "0 to 0.3 eV": 0.48, "0 to 1.5 eV": 0.58}, "shares_at_the_fermi_level_percent": {"La 5d": 53, "Sn 5p": 13, "La 4f": 5, "Sn 5s": 1, "the rest": 28}, "states_at_the_fermi_level_per_eV_per_atom_of_its_element": {"La 5d": 0.87, "La 4f": 0.079, "Sn 5s": 0.014, "Sn 5p": 0.22}}, "ground_state": {"method": "r²SCAN", "program": "our DFT code", "energy_above_hull_meV_per_atom": 91, "magnetic_order": "none"}, "notes_on_the_results": {"notes": ["Within 1.5 eV of the Fermi level the density of states, per eV and atom and averaged over about 0.1 eV, is highest (1.21) at −1.35 eV. It stays above half of that from −1.88 to −1.02 eV, which reaches beyond those 1.5 eV. Within 1.5 eV of the Fermi level it is lowest (0.37) at −0.50 eV."]}, "run_times": {"this_property": ["Our DFT code, r²SCAN single point with density of states (4 atoms, 448 k-points, 14×14×14 k-mesh for the density of states): 23 s on 4 vCPUs (AMD EPYC)."]}}